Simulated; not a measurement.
{"formula": "NbSeBr", "space_group": "R3m", "property": "band gap", "method": {"name": "HSE06, without phonons or spin–orbit coupling", "program": "dft", "known_error": "In our one test on a magnet of a 4d or 5d metal HSE06's gap was about 2 eV wider than the measured one, and in 44 magnetic insulators of 3d metals it missed by 0.7 eV on average."}, "notes": ["The least direct gap is taken within one spin.", "An atomic sphere holds only a third to three quarters of a 4d or 5d ion's spin.", "Coordinates of k are in the reciprocal axes of the conventional cell.", "The remaining notes are on the crystal's structure and ground state.", "r²SCAN can choose the wrong magnetic order, or give one to a crystal that really has none."], "caution": "The crystal's structure or ground state is in some doubt; see the notes after the results.", "structure": {"cell": {"a": 7.547, "c": 17.775}, "sites": [["Nb", "3a", 0, 0, 0], ["Nb", "9b", 0.1395, 0.8605, 0.8749], ["Se", "3a", 0, 0, 0.7753], ["Se", "9b", 0.1515, 0.8485, 0.6146], ["Br", "3a", 0, 0, 0.2792], ["Br", "9b", 0.1565, 0.8435, 0.1153]], "relaxed_in": "r²SCAN", "starting_structure": "a calculated one from the Materials Project"}, "values": {"band_gap_eV": 1.11, "gap_type": "between opposite spins", "valence_top_at": "zone-boundary point k = (0, 0.5, 1)", "conduction_bottom_at": "zone-boundary point k = (0, 0.5, 1)", "least_direct_gap_eV": 1.32, "least_direct_gap_at": "zone-boundary point k = (0, 0.5, 1)", "sizes_of_the_largest_moments_within_atomic_spheres_μB": {"Nb": 0.49}}, "ground_state": {"method": "r²SCAN", "program": "dft", "energy_above_hull_meV_per_atom": 4, "band_gap_eV": 0.55, "magnetic_order": "ferromagnetic", "kind_of_order_is_decided_in_this_method": false}, "notes_on_the_results": {"notes": ["The valence top is in the majority spin, and the conduction bottom in the other.", "The remaining notes are on the crystal's structure and ground state.", "The crystal's relaxation began in space group F-43m with 12 atoms in the primitive cell, and didn't keep that symmetry.", "The magnetic order is undecided, since the lowest states are too close to rank with confidence."]}, "run_times": {"this_property": ["HSE06 single point with band energies (12 atoms, 3×3×3 k-mesh, bands at 3 k-points, spin-polarised): 39 s on 16 vCPUs (AMD EPYC)."]}}